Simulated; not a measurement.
{"formula": "Mg6Ge2Si", "space_group": "Immm", "property": "surface energy and band edges", "of": {"face": "(1 1 0)", "termination": "3 Mg, with Ge2Si at 0.92 Å beneath it as cut"}, "method": {"name": "r²SCAN on a slab, with HSE06 for the band edges that are marked so", "program": "dft", "known_error": "In our tests on ten faces, ionisation energies were on average 0.4 eV off in HSE06 and 0.8 in r²SCAN, and up to 1.1 and 1.7 too low (MgO), and seven faces' affinities 0.3 and 0.4 eV off on average, and up to 0.9 and 1.2; the surface energy is untested."}, "notes": ["The cut breaks 7.6 Mg–Ge (2.75 Å) and 3.8 Mg–Si (2.75 Å) bonds per nm², besides 17.1 Mg–Mg (3.17 to 3.19 Å) contacts, for the two new faces together.", "The slab is bare and stoichiometric. A learned potential (PET-OMat) chose its cut and starting positions, from which r²SCAN relaxed it, with its middle held. A reconstruction may have been missed."], "caution": "The crystal's structure or ground state is in some doubt; see the notes after the results.", "structure": {"cell": {"a": 4.495, "b": 6.357, "c": 13.485}, "sites": [["Mg", "4g", 0, 0.2509, 0], ["Mg", "8l", 0, 0.2495, 0.3338], ["Ge", "4i", 0, 0, 0.1667], ["Si", "2c", 0.5, 0.5, 0]], "relaxed_in": "r²SCAN", "starting_structure": "a calculated one from the Materials Project", "slab": {"atoms": 45, "thickness_A": 18.4, "surface_cell": {"a": 7.79, "b": 7.79, "gamma": 120.0}}}, "values": {"surface_energy_J_per_m2": 0.66, "ionisation_energy_eV": 3.23, "electron_affinity_eV": 2.79, "ionisation_energy_hse06_eV": 3.33, "electron_affinity_hse06_eV": 2.8, "gap_at_face_eV": 0.43, "tensile_surface_stress_averaged_over_directions_N_per_m": 0.6, "outer_atoms_move_out_from_slab_middle_A": {"Mg": -0.18}}, "ground_state": {"method": "r²SCAN", "program": "dft", "energy_above_hull_meV_per_atom": 0, "magnetic_order": "none"}, "notes_on_the_results": {"notes": ["The remaining notes are on the crystal's structure and ground state.", "In r²SCAN, a gap as narrow as this crystal's is often half the real one, or less."]}, "run_times": {"this_property": ["The learned potential PET-OMat, first guess at the structure, which DFT may not use (9 atoms): 9 s on 4 vCPUs (Intel Xeon).", "The learned potential PET-OMat, screening and relaxations of candidate slabs, 3 runs (at most 128 atoms): from 37 s (1 face) to 3.4 min (14 faces) on 16 vCPUs, summing to 4.8 min.", "r²SCAN relaxation in a fixed cell, 2 runs (27 atoms, cell with vacuum, 4 steps): 27 s (10 k-points) and 38 s (9 k-points) on 4 vCPUs (Intel Xeon 6975P-C).", "r²SCAN single point, 5 runs: from 10 s (9 atoms, 160 k-points) to 42 s (27 atoms, 16 k-points, cell with vacuum) on 4 vCPUs (Intel Xeon), summing to 2.0 min.", "r²SCAN relaxation in a fixed cell, 6 runs (cell with vacuum): from 10 s (18 atoms, 20 k-points, 4 steps) to 31 s (54 atoms, 10 k-points, 4 steps) on 16 vCPUs (AMD EPYC), summing to 2.1 min.", "r²SCAN single point, 6 runs: from 9 s (18 atoms, 105 k-points) to 27 s (45 atoms, 21 k-points, cell with vacuum) on 16 vCPUs (AMD EPYC), summing to 1.7 min.", "r²SCAN single point, 5 runs (cell with vacuum): from 9 s (18 atoms, 12 k-points) to 24 s (36 atoms, 8 k-points) on 4 vCPUs (AMD EPYC), summing to 92 s.", "r²SCAN single point with band energies, 4 runs (cell with vacuum): from 18 s (27 atoms, 35 k-points, bands at 26 k-points) to 52 s (54 atoms, 21 k-points, bands at 21 k-points) on 16 vCPUs (AMD EPYC), summing to 2.7 min.", "r²SCAN single point with band energies, 2 runs (9 atoms, bands at 1 k-point): 7 s (72 k-points) and 8 s (135 k-points) on 4 vCPUs (AMD EPYC).", "HSE06 single point with band energies (9 atoms, 72 k-points, bands at 2 k-points): 11 s on 16 vCPUs (AMD EPYC).", "HSE06 single point, 4 runs (cell with vacuum): from 20 s (18 atoms, 12 k-points) to 78 s (36 atoms, 8 k-points) on 16 vCPUs (AMD EPYC), summing to 3.6 min.", "Together these used 4.3 vCPU-hours.", "These runs were for 4 cuts of its faces together."]}}